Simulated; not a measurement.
{"film": "amorphous In–Ga–Zn oxide (In:Ga:Zn = 2:3:1)", "defect": "an oxygen vacancy", "method": "Plane-wave PAW DFT in VASP 6.6.1, with the potentials In_d, Ga_d_GW, Zn, O and H, at 450 eV, in a periodic amorphous cell of about 72 metal atoms, made self-consistent at the one k-point (¼, ¼, ¼). Each run begins with a rough one in PBEsol, which in a charged cell gives a BRMIX warning, as it starts from neutral atoms. Every run is a single point at a structure that r²SCAN relaxed in our DFT code, in a cell that a learned potential had quenched. A defect's structure is a minimum from a search about one site. It needn't be the lowest there, nor its charge the stable one. The cell has one defect for about 100 O, and a uniform background cancels any charge. Its O are matched to the perfect film's by the least movement, which also names any vacant site, and a distance from the defect is from the nearest of that site and its H. r²SCAN and LAK are meta-GGAs, and HSE06 is a screened hybrid. A quadrupole coupling, as NMR sees it, is C_Q = eQV_zz/h, where V_zz is the largest principal value in size of the electric field gradient at the nucleus, with the atoms at rest and no spin. η is that tensor's asymmetry, from 0 to 1, and near 1 the sign of C_Q means little. Q is 2.85783 for ²H, −25.58 for ¹⁷O, 772 for ¹¹⁵In, 107 for ⁷¹Ga and 122 for ⁶⁷Zn, in mb (Pyykkö, Mol. Phys. 116, 1328, 2018), the last good to 8%. The cores are frozen, so their polarisation is left out. The atoms described are any H, any hydroxyl's O, the nearest metal to any H on metal and, where electrons are trapped, the nearby metal or pair of metals whose spheres gain most s electrons in r²SCAN. Beside an H, those must also match the metals that hold the electrons in our DFT code. If that leaves no O or no metal, the most changed one is added, which is that within 4 Å whose 1s level the defect moves most, up or down. In, Ga and Zn count as bonded to O within 2.65, 2.35 and 2.5 Å, and to H within 2.45, 2.2 and 2.25, and H to O within 1.3.", "film's_making": "The film is modelled by 8 cubic, periodic and stoichiometric cells of 174 atoms, with no surface and no hydrogen of their own. A learned potential cooled each from a melt, at 10 K/ps from 1,900 to 700 K, at no pressure. r²SCAN relaxed the cells to zero pressure, though a cube keeps a shear stress of about 1 GPa, and aged them: it put a vacancy (neutral, and +2) or a proton at each O, or a hydride beside each metal atom, relaxed, undid that and relaxed again, and kept any form that was over 0.04 eV lower with no O–O or metal–metal bond. A wider search can still find lower ones. A sputtered or ALD film isn't made so, and its structure may differ.", "known_errors": "Against PySCF's r²SCAN with all electrons in 11 small molecules, the gradients at In, Ga and Zn were on average 10 to 12% too small with the usual potentials, and 2 to 4% with semicore ones, which free the next s and p shells. With either they were about 4% too small at O, and 3% too large at H. In four cells of amorphous InGaZnO₄, semicore potentials raised In's by 10%, Ga's by 9% and Zn's by 4%. No value here is corrected for that. In five defects' cells with the usual potentials, a cutoff of 600 eV or four k-points moved an element's in r²SCAN by under 1% on average. No larger cell was tried, and no second code has repeated a film.", "lab_check": "Against seven measured couplings of Zn, Ga and O in crystalline oxides and hydroxides, r²SCAN's median miss was 20%, which misses our bar of 15%, LAK's 20% and HSE06's 18%. r²SCAN's were 20 to 26% too small at three Ga, 43% at the one Zn, and up to 17% too large at three O. With semicore potentials, which we tried afterwards, its median miss was 18%. We found none at In or H, or in a film.", "series": "Quadrupole couplings: oxygen vacancies in amorphous In–Ga–Zn oxide (In:Ga:Zn = 2:3:1)", "cell": {"name": "cell 4, site 146", "atoms_with_no_defect": "In24 Ga36 Zn12 O102", "side_Å": 13.04, "film's_density_g/cm³": 5.81}, "charge": "+2", "metals_about_the_vacant_site_in_the_perfect_film": "In2Zn2", "atoms_within_4_Å_of_the_defect_or_described_below,_by_their_numbers_in_this_cell,_xyz_in_Å": "the vacant site: 0.00 0.00 0.00; O 137: 0.58 -0.16 1.41; In 6: 1.44 -1.09 -0.29; Zn 67: -1.38 -0.01 1.45; O 146: 0.63 -0.54 -2.08; Zn 66: -1.12 0.14 -1.96; O 140: -1.20 1.99 -1.69; In 15: 0.92 1.92 2.10; O 128: -3.02 0.00 0.56; O 93: 0.90 -2.83 0.92; O 90: -1.44 -1.90 2.13; O 135: -1.04 1.51 2.64; O 99: 2.16 2.33 0.54; Ga 55: 0.50 -1.74 2.75; O 159: -2.34 -1.41 -2.02; O 138: 3.37 -0.45 0.54; O 145: 2.76 -2.18 -1.54; Zn 68: -3.51 -1.73 -0.23; O 74: -0.05 -3.31 -2.15", "about_this_form": ["A wider search in r²SCAN has since found a lower form at this site and charge."], "nuclei": [{"nucleus": "¹⁷O of atom 145", "is": "the most changed O within 4 Å", "neighbours_(and_how_many_O_each_metal_has)": "Ga at 1.87 Å (6 O), In at 2.08 Å (6 O), In at 2.12 Å (5 O)", "from_the_defect_Å": 3.84, "in_the_perfect_film": "Ga at 1.91 Å (5 O), In at 2.05 Å (5 O), In at 2.05 Å (5 O)", "moved_from_there_Å": 0.29, "in_the_perfect_film_in_r²SCAN": {"C_Q_MHz": 5.57, "η": 0.16}, "C_Q_MHz": {"r²SCAN": 4.59, "LAK": 4.21, "HSE06": 4.85}, "η": {"r²SCAN": 0.78, "LAK": 0.81, "HSE06": 0.77}}, {"nucleus": "¹¹⁵In of atom 6", "is": "the most changed metal within 4 Å", "neighbours": "O at 2.04, 2.12, 2.12, 2.19 and 2.19 Å; nearest metal Ga at 3.17 Å", "from_the_defect_Å": 1.83, "in_the_perfect_film": "O at 2.05, 2.06, 2.12, 2.19 and 2.41 Å; nearest metal Zn at 2.91 Å", "moved_from_there_Å": 0.88, "in_the_perfect_film_in_r²SCAN": {"C_Q_MHz": -260, "η": 0.98}, "C_Q_MHz": {"r²SCAN": 270, "LAK": 266, "HSE06": 288}, "η": {"r²SCAN": 0.68, "LAK": 0.69, "HSE06": 0.67}}], "other_atoms_within_4_Å": {"columns": "the atom (and its neighbours), its distance from the defect in Å, C_Q in MHz in the perfect film in r²SCAN, the same here in r²SCAN, LAK and HSE06, and η here in r²SCAN", "rows": ["O 137 (In2GaZn, was In2Ga2) 1.54 2.27 1.40 1.35 1.51 0.65", "Zn 67 (4 O) 2.00 15.4 32.7 33.2 33.2 0.64", "O 146 (In2Zn, was In2GaZn) 2.24 5.65 5.65 5.21 5.91 0.24", "Zn 66 (4 O, was 5 O) 2.26 -23.2 47.5 48.2 47.9 0.33", "O 140 (GaZn2) 2.87 5.50 4.71 4.30 4.89 0.60", "In 15 (5 O) 2.99 -294 -317 -314 -334 0.48", "O 128 (GaZn2, was InGaZn2) 3.07 -2.65 3.71 3.45 3.87 0.58", "O 93 (In2Ga2) 3.11 2.65 2.48 2.25 2.67 0.12", "O 90 (In2GaZn) 3.19 3.08 3.32 3.11 3.54 0.75", "O 135 (In3Zn, was In2Zn) 3.21 3.47 1.65 1.49 1.77 0.62", "O 99 (InGa2) 3.22 6.08 5.42 4.99 5.68 0.24", "Ga 55 (6 O) 3.29 -11.6 -7.7 -7.7 -8.0 0.69", "O 159 (Ga2Zn2) 3.40 3.45 2.95 2.83 3.07 0.29", "O 138 (InGa3, was Ga3) 3.44 3.86 2.86 2.71 2.98 0.62", "Zn 68 (5 O) 3.92 14.3 20.5 20.9 20.6 0.77", "O 74 (InGa2) 3.94 5.59 4.20 3.83 4.45 0.93"]}, "run_times": ["r²SCAN ground state, with core levels and field gradients, in VASP, 2 runs (173 to 174 atoms): 503 to 665 s each on 16 vCPUs (AMD EPYC, Intel Xeon).", "LAK ground state, with core levels and field gradients, in VASP (173 atoms): 734 s on 16 vCPUs (AMD EPYC).", "HSE06 ground state, with core levels and field gradients, in VASP (173 atoms): 3,406 s on 16 vCPUs (AMD EPYC)."]}